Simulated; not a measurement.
{"formula": "Ba6Bi2Te3O18", "space_group": "Immm", "property": "surface energy and band edges", "of": {"face": "(0 0 1)", "termination": "2 O, with BiTeO2 at 1.38 Å beneath it as cut"}, "method": {"name": "r²SCAN on a slab, with HSE06 for the band edges that are marked so", "program": "dft", "known_error": "In our tests on ten faces, ionisation energies were on average 0.4 eV off in HSE06 and 0.8 in r²SCAN, and up to 1.1 and 1.7 too low (MgO), and seven faces' affinities 0.3 and 0.4 eV off on average, and up to 0.9 and 1.2; the surface energy is untested."}, "notes": ["The band edges are the crystal's own, and leave out the face's states in the gap.", "The cut breaks 23.5 Ba–O (3.23 to 3.24 Å) and 7.8 Bi–O (2.29 Å) bonds per nm², for the two new faces together.", "The slab is bare and stoichiometric. A learned potential (PET-OMat) chose its cut and starting positions, from which r²SCAN relaxed it, with its middle held. A reconstruction may have been missed.", "The remaining notes are on the crystal's structure and ground state.", "With spin–orbit coupling a gap in r²SCAN is usually too narrow, so it needn't be nearer the real one than the gap without."], "caution": "Some of these results are doubtful; see the notes after them.", "structure": {"cell": {"a": 6.003, "b": 8.519, "c": 18.053}, "sites": [["Ba", "4g", 0, 0.2776, 0], ["Ba", "8l", 0, 0.2329, 0.3467], ["Bi", "4i", 0, 0, 0.1664], ["Te", "2b", 0, 0.5, 0.5], ["Te", "4j", 0.5, 0, 0.3314], ["O", "4h", 0, 0.278, 0.5], ["O", "8l", 0, 0.2699, 0.1685], ["O", "8m", 0.2699, 0, 0.0771], ["O", "8m", 0.2713, 0, 0.2555], ["O", "8m", 0.275, 0, 0.4058]], "relaxed_in": "r²SCAN", "starting_structure": "a calculated one from the Materials Project", "slab": {"atoms": 87, "thickness_A": 27.1, "surface_cell": {"a": 6.0, "b": 8.52, "gamma": 90.0}}}, "values": {"surface_energy_J_per_m2": 0.86, "ionisation_energy_eV": 6.13, "electron_affinity_eV": 3.53, "ionisation_energy_hse06_eV": 6.46, "electron_affinity_hse06_eV": 3.31, "gap_at_face_eV": 2.02, "filled_surface_states_above_valence_top_eV": 0.24, "empty_surface_states_below_conduction_bottom_eV": 0.34, "tensile_surface_stress_averaged_over_directions_N_per_m": 0.2, "outer_atoms_move_out_from_slab_middle_A": {"O": -0.32}}, "ground_state": {"method": "r²SCAN", "program": "dft", "energy_above_hull_meV_per_atom": 0, "magnetic_order": "none"}, "notes_on_the_results": {"notes": ["Relaxed in a learned potential, the crystal itself gains a little by distorting, which may have lowered this surface energy by up to 0.03 J/m².", "The surface stress isn't converged with thickness: a thinner slab gives 0.4 N/m.", "The values leave out spin–orbit coupling, which takes the crystal's gap from 2.60 to 2.30 eV, and can move both band edges.", "The remaining notes are on the crystal's structure and ground state.", "Without spin–orbit coupling, a wide gap in r²SCAN of an oxide of Bi is typically within about 10% of the measured edge of absorption."]}, "run_times": {"this_property": ["The learned potential PET-OMat, first guess at the structure, which DFT may not use (29 atoms): 12 s on 4 vCPUs (AMD EPYC).", "The learned potential PET-OMat, screening and relaxations of candidate slabs, 3 runs (at most 128 atoms): from 3.2 min (1 face) to 19 min (14 faces) on 16 vCPUs (AMD EPYC), summing to 30 min.", "r²SCAN relaxation in a fixed cell, 6 runs (cell with vacuum): from 28 s (58 atoms, 6 k-points, 7 steps) to 4.6 min (145 atoms, 4 k-points, 7 steps) on 16 vCPUs (Intel Xeon), summing to 9.9 min.", "r²SCAN single point, 7 runs (cell with vacuum): from 29 s (58 atoms, 4 k-points) to 3.1 min (145 atoms, 4 k-points) on 16 vCPUs (Intel Xeon), summing to 8.7 min.", "r²SCAN single point, 4 runs: from 44 s (29 atoms, 20 k-points) to 77 s (29 atoms, 32 k-points) on 4 vCPUs (Intel Xeon), summing to 3.9 min.", "r²SCAN single point with band energies, 3 runs (cell with vacuum): from 1.9 min (87 atoms, 12 k-points, bands at 16 k-points) to 8.5 min (145 atoms, 4 k-points, bands at 14 k-points) on 16 vCPUs, summing to 12 min.", "r²SCAN single point with band energies, 2 runs (29 atoms, bands at 1 k-point): 18 s (16 k-points) and 29 s (32 k-points) on 4 vCPUs (Intel Xeon).", "HSE06 single point with band energies (29 atoms, 32 k-points, bands at 3 k-points): 82 s on 16 vCPUs (Intel Xeon).", "HSE06 single point, 2 runs (58 atoms, 4 k-points, cell with vacuum): 78 s to 2.0 min each on 16 vCPUs (Intel Xeon).", "Together these used 18 vCPU-hours.", "These runs were for 3 cuts of its faces together."]}}